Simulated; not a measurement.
{"series": "In on C's site in 3C-SiC, at each charge, as a scatterer of heat", "what_changes": "the charge", "about": "These values are gathered from the members' own records, and the series may have further members that aren't given here. A pair of members is compared in the methods that have both. The methods disagree on it if two put it in opposite orders, each by more than any stated margin, and it's otherwise too close to tell if one is within that margin. Signs are counted likewise. A percentage is null where the mean size is within the margin. Agreement between methods doesn't show that they're right.", "quantities": [{"quantity": "the thermal resistivity that 1e20 defects per cm³ add at 300 K, in m K/kW", "methods_and_checks": ["Each value is from VASP's force constants in that method, our T-matrix for one defect, and phono3py's Boltzmann equation, with our own sum over the three lowest branches. HSE06 and PBEsol take part of their force constants from r²SCAN, so the three aren't independent. Scattering by free carriers is left out, and for dopants that give them the measured added resistivity is typically four times r²SCAN's. For other impurities r²SCAN's is typically off by a factor of 1.6, either way. Both missed our pass mark of 1.5. Defects nearly always lower the conductivity, so the tally of signs says little here."], "members": [{"member": "a charge of +2", "r²SCAN": 4.14, "HSE06": 4.15, "PBEsol": 4.35}, {"member": "a charge of +1", "note": "It's rough in r²SCAN, for a reason that its own record gives.", "r²SCAN": 6.34}]}, {"quantity": "the fall in the conductivity, as a mean over directions, at 300 K with 1e20 defects per cm³, in per cent", "methods_and_checks": ["Each value is from VASP's force constants in that method, our T-matrix for one defect, and phono3py's Boltzmann equation, with our own sum over the three lowest branches. HSE06 and PBEsol take part of their force constants from r²SCAN, so the three aren't independent. Scattering by free carriers is left out, and for dopants that give them the measured added resistivity is typically four times r²SCAN's. For other impurities r²SCAN's is typically off by a factor of 1.6, either way. Both missed our pass mark of 1.5. Defects nearly always lower the conductivity, so the tally of signs says little here."], "members": [{"member": "a charge of +2", "r²SCAN": 66.4, "HSE06": 68.2, "PBEsol": 66.8}, {"member": "a charge of +1", "note": "It's rough in r²SCAN, for a reason that its own record gives.", "r²SCAN": 75.2}]}, {"quantity": "the guest's mean stiffness against being moved alone, as a change in per cent from that of the atom that it replaces", "methods_and_checks": ["Each value is from VASP's force constants in that method, our T-matrix for one defect, and phono3py's Boltzmann equation, with our own sum over the three lowest branches. HSE06 and PBEsol take part of their force constants from r²SCAN, so the three aren't independent. Scattering by free carriers is left out, and for dopants that give them the measured added resistivity is typically four times r²SCAN's. For other impurities r²SCAN's is typically off by a factor of 1.6, either way. Both missed our pass mark of 1.5."], "members": [{"member": "a charge of +2", "r²SCAN": -32.0, "HSE06": -35.0, "PBEsol": -36.0}, {"member": "a charge of +1", "note": "It's rough in r²SCAN, for a reason that its own record gives.", "r²SCAN": -27.0}]}]}